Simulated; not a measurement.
{"material": "amorphous SiO₂/largely crystalline HfO₂ with an oxide layer of 50% Pb and 50% Sr", "family": "dipole layers between amorphous silica and largely crystalline hafnia", "design": {"dopant": "Sr", "codopant": "Pb", "share": 50}, "added_cations_1e14_per_cm2": {"Pb": 3.63, "Sr": 3.63}, "method": "Learned potentials made this structure. NEP89 quenched the two films, and PET-MAD relaxed them, and then, with every mass set to 25 u, melted the middle of the stack at 5000 K, held it at 3200 K for 4.5 ps, cooled it to 1400 K in 9 ps and then to 100 K, and relaxed it. r²SCAN at 500 eV (PAW, Γ point, dipole correction) then relaxed it for up to 12 steps, towards 0.12 eV/Å. Atoms tagged 0 stayed where the potentials put them, and those tagged 2 moved as one body. The undoped stacks' and crystalline oxides' values were calculated beforehand in the DFT code, with the same PAW files. A threshold shift is the vacuum step of a blank, which is the same stack with a layer of HfO₂, less this stack's.", "check_against_measurements": "This method missed its check: for six elements, differences between mean shifts were 0.32 V off, where 0.25 was allowed and predicting no change gives 0.44. That supports a large change's direction, and not its size. The other quantities are unchecked. No measured shift was compared for Pb. Measured with Sr alone, in other stacks: the most negative of five caps of unknown dose (Kirsch et al., Applied Physics Letters, 2008), whose shifts were 0.25 to 0.6 V in size (Sivasubramani et al., VLSI Symposium 2007).", "limits": "There is no silicon channel, gate metal or fixed charge, and the layer was put at the interface by hand. The potentials have no explicit long-range electrostatics. PET-MAD's energies favour large dipoles more than r²SCAN's do, so it probably exaggerates differences between layers. The slab's free faces can set its gap. The melt's height is fixed by an assumed volume for each oxide, which the added thickness mostly repeats.", "note": "This is one small glass. Its step scatters from glass to glass by 0.6 to 1.2 V, depending on the layer, so only the mean of many is a prediction. A state's shares are as the DFT code divides it among the atoms, and another division would give other shares.", "zero_of_the_shifts": "The blank only adds HfO₂ to HfO₂, which should shift nothing, yet its vacuum step lies 0.26 ± 0.05 V from that of the stack with no layer, for an unknown cause. So the zero of these shifts is unsure by about that much, and those from the blank were mostly more negative than the measured ones.", "threshold_shift_of_all_cells_V": {"mean": -1.064, "standard_error": 0.081, "cells": 126, "mean_from_the_stack_with_no_layer": -0.791}, "r2SCAN": {"vacuum_step_hafnia_less_silica_eV": -0.499, "slab_gap_eV": 4.032, "highest_filled_state_shares": {"Si": 0.01, "O": 0.76, "Hf": 0.04, "Sr": 0.01, "Pb": 0.19}, "lowest_empty_state_shares": {"Si": 0.0, "O": 0.4, "Hf": 0.58, "Sr": 0.0, "Pb": 0.02}, "threshold_shift_V": -1.027, "largest_force_left_eV_per_angstrom": 0.082, "dopants": {"Pb": {"effective_coordination_number": 3.53, "oxygen_bond_angstrom": 2.365, "share_of_its_oxygens_on_Si": 0.2, "share_of_its_oxygens_on_Hf": 0.8}, "Sr": {"effective_coordination_number": 4.66, "oxygen_bond_angstrom": 2.48, "share_of_its_oxygens_on_Si": 0.56, "share_of_its_oxygens_on_Hf": 0.44}}, "Si_O_Si_bridges": 45, "oxygens_on_one_Si": 6, "O_O_bonds": 0}, "structure_from_the_learned_potentials": {"cell_angstrom": [10.5, 10.5, 29.0], "elements": "Si Si O O Si O Si O Si Si O O O O O O Si O O Si O O Si O O O O O Si O O O O Si O O Si Si O O Si O Si Si O O Si Si O O O O O O Si O O O O O O O Si O O Si O Si Si O O Si O O O Hf Hf O Hf Hf O Hf Hf O O O O O O Hf O O O O O O O O O Hf Hf O O O Hf Hf O O O Hf O O O O Hf O Hf O O Hf Hf O Hf Hf Hf Hf O O O O O Hf O Hf O O O O O Hf O O O Hf O O O O Sr Sr O Sr Sr Pb Pb O O Pb Pb O", "tags": "1010111100011110001000011011000000011001111000111010100111000110000100011122122211121221221112212221211211121222212111221211212111222211212111221111111111111111", "positions_angstrom": [[9.148, 6.238, 13.174], [3.743, 7.962, 6.099], [8.072, 10.137, 12.261], [6.683, 7.696, 7.994], [9.681, 4.814, 10.647], [1.248, 7.831, 9.432], [6.513, 9.736, 11.927], [2.715, 5.626, 9.141], [7.82, 4.75, 7.152], [2.595, 2.684, 7.429], [5.491, 1.182, 6.266], [2.623, 0.781, 12.579], [4.862, 6.094, 12.364], [3.694, 9.126, 11.468], [6.313, 9.942, 10.299], [7.615, 5.301, 8.671], [2.109, 6.927, 8.409], [10.08, 1.79, 8.265], [6.412, 6.741, 10.423], [6.416, 6.373, 8.879], [4.412, 10.348, 8.228], [3.906, 3.559, 7.748], [4.159, 0.345, 6.691], [5.422, 0.258, 12.617], [6.303, 8.264, 12.495], [9.396, 4.462, 6.989], [5.077, 3.476, 12.825], [4.321, 1.084, 10.508], [6.806, 7.455, 6.382], [1.114, 6.364, 7.277], [6.284, 1.548, 8.762], [2.072, 2.208, 8.865], [2.573, 7.153, 5.247], [4.028, 4.717, 8.869], [5.128, 5.672, 8.216], [0.306, 3.859, 9.919], [10.107, 7.738, 9.444], [6.64, 1.864, 7.196], [7.368, 5.939, 6.127], [2.687, 4.786, 12.613], [0.958, 1.047, 12.358], [3.538, 8.424, 14.764], [9.449, 9.216, 12.118], [9.496, 8.738, 6.454], [3.752, 9.564, 5.799], [1.523, 3.654, 6.755], [3.921, 0.153, 11.817], [0.57, 2.326, 9.481], [4.46, 4.252, 10.4], [0.493, 5.216, 5.059], [10.127, 5.414, 12.149], [6.892, 3.44, 6.919], [8.378, 3.966, 10.847], [9.544, 8.254, 8.015], [1.056, 6.641, 5.685], [9.698, 6.231, 9.796], [9.559, 8.76, 10.579], [0.566, 1.396, 10.814], [3.296, 7.754, 7.664], [2.926, 1.389, 6.538], [8.011, 1.134, 6.799], [0.576, 2.011, 13.534], [4.167, 4.546, 12.098], [10.473, 7.84, 5.502], [5.292, 7.533, 5.767], [9.605, 1.288, 6.771], [10.063, 10.273, 6.389], [5.315, 0.392, 9.422], [0.107, 3.94, 6.051], [7.954, 8.522, 5.912], [10.096, 2.412, 5.663], [6.317, 6.726, 12.028], [5.696, 2.292, 20.326], [2.812, 0.467, 18.091], [1.851, 4.09, 22.124], [8.571, 0.589, 23.506], [6.891, 2.094, 18.582], [4.57, 7.594, 21.93], [3.324, 0.591, 23.515], [5.985, 2.34, 22.405], [5.274, 7.907, 17.888], [3.731, 7.245, 16.319], [1.87, 2.394, 18.14], [9.822, 4.093, 21.92], [0.542, 2.347, 20.308], [9.821, 0.592, 21.923], [4.62, 2.344, 23.882], [8.594, 5.582, 19.596], [4.57, 0.595, 21.928], [0.738, 5.841, 22.405], [8.541, 2.625, 19.647], [5.513, 0.586, 18.188], [7.96, 8.026, 19.029], [9.819, 7.592, 21.92], [1.85, 7.593, 22.125], [3.052, 9.344, 20.049], [9.868, 2.344, 23.88], [7.428, 9.342, 23.929], [7.428, 5.837, 23.934], [6.769, 9.365, 18.189], [5.985, 9.341, 22.407], [2.142, 2.501, 16.201], [2.084, 6.071, 16.319], [2.178, 2.341, 23.941], [1.533, 9.393, 18.395], [9.696, 0.809, 19.827], [3.221, 2.351, 19.781], [2.179, 9.342, 23.94], [0.143, 9.382, 20.072], [3.323, 7.591, 23.517], [7.1, 0.591, 22.114], [4.57, 4.098, 21.93], [1.85, 0.591, 22.127], [5.653, 9.31, 20.215], [0.738, 2.341, 22.409], [5.762, 3.811, 18.233], [9.594, 7.362, 19.836], [5.685, 5.908, 20.132], [9.87, 9.337, 23.88], [8.574, 7.587, 23.506], [9.875, 4.097, 19.845], [7.427, 2.338, 23.928], [4.206, 0.537, 19.776], [4.284, 7.67, 19.781], [0.737, 9.34, 22.408], [1.783, 5.795, 18.358], [7.1, 4.091, 22.115], [0.527, 4.098, 18.194], [7.901, 9.42, 16.549], [4.951, 5.784, 15.992], [7.097, 7.589, 22.122], [3.323, 4.091, 23.516], [9.869, 5.838, 23.877], [8.573, 4.088, 23.504], [0.567, 5.818, 20.297], [3.191, 5.866, 19.873], [4.62, 5.842, 23.892], [7.952, 0.281, 19.079], [2.177, 5.842, 23.936], [4.391, 4.111, 19.755], [2.817, 7.715, 18.176], [7.642, 2.184, 16.774], [4.622, 9.344, 23.886], [5.983, 5.839, 22.413], [0.245, 10.06, 12.605], [0.24, 0.87, 18.134], [0.256, 7.362, 18.23], [9.398, 7.903, 13.09], [1.107, 4.198, 14.406], [6.61, 2.662, 11.301], [7.573, 6.027, 12.758], [9.863, 7.812, 15.997], [2.512, 0.304, 15.275], [4.607, 3.655, 16.091], [2.787, 7.544, 12.778], [1.129, 9.334, 16.478], [9.591, 5.828, 14.64], [6.89, 5.921, 18.056], [9.08, 0.801, 16.026], [3.139, 4.163, 18.054]]}, "structure_after_r2SCAN": {"cell_angstrom": [10.5, 10.5, 29.0], "elements": "Si Si O O Si O Si O Si Si O O O O O O Si O O Si O O Si O O O O O Si O O O O Si O O Si Si O O Si O Si Si O O Si Si O O O O O O Si O O O O O O O Si O O Si O Si Si O O Si O O O Hf Hf O Hf Hf O Hf Hf O O O O O O Hf O O O O O O O O O Hf Hf O O O Hf Hf O O O Hf O O O O Hf O Hf O O Hf Hf O Hf Hf Hf Hf O O O O O Hf O Hf O O O O O Hf O O O Hf O O O O Sr Sr O Sr Sr Pb Pb O O Pb Pb O", "tags": "1010111100011110001000011011000000011001111000111010100111000110000100011122122211121221221112212221211211121222212111221211212111222211212111221111111111111111", "positions_angstrom": [[9.027, 6.196, 13.143], [3.743, 7.962, 6.099], [7.973, 10.122, 12.243], [6.683, 7.696, 7.994], [9.661, 4.782, 10.623], [1.237, 7.828, 9.428], [6.405, 9.718, 11.945], [2.719, 5.63, 9.146], [7.82, 4.75, 7.152], [2.595, 2.684, 7.429], [5.491, 1.182, 6.266], [2.508, 0.78, 12.492], [4.751, 6.095, 12.238], [3.564, 9.169, 11.234], [6.248, 9.946, 10.315], [7.615, 5.301, 8.671], [2.109, 6.927, 8.409], [10.08, 1.79, 8.265], [6.406, 6.765, 10.411], [6.416, 6.373, 8.879], [4.412, 10.348, 8.228], [3.906, 3.559, 7.748], [4.159, 0.345, 6.691], [5.258, 0.202, 12.614], [6.214, 8.241, 12.498], [9.396, 4.462, 6.989], [5.028, 3.516, 12.807], [4.306, 1.152, 10.488], [6.806, 7.455, 6.382], [1.114, 6.364, 7.277], [6.284, 1.548, 8.762], [2.072, 2.208, 8.865], [2.573, 7.153, 5.247], [4.028, 4.717, 8.869], [5.128, 5.672, 8.216], [0.311, 3.82, 9.95], [10.095, 7.723, 9.438], [6.64, 1.864, 7.196], [7.368, 5.939, 6.127], [2.599, 4.726, 12.448], [0.836, 1.021, 12.279], [3.678, 8.382, 14.254], [9.343, 9.198, 12.072], [9.496, 8.738, 6.454], [3.752, 9.564, 5.799], [1.523, 3.654, 6.755], [3.804, 0.153, 11.713], [0.569, 2.301, 9.472], [4.472, 4.208, 10.365], [0.493, 5.216, 5.059], [10.026, 5.376, 12.138], [6.892, 3.44, 6.919], [8.352, 3.923, 10.758], [9.544, 8.254, 8.015], [1.056, 6.641, 5.685], [9.719, 6.205, 9.776], [9.493, 8.751, 10.535], [0.521, 1.26, 10.701], [3.296, 7.754, 7.664], [2.926, 1.389, 6.538], [8.011, 1.134, 6.799], [0.308, 2.097, 13.281], [4.099, 4.544, 12.014], [10.473, 7.84, 5.502], [5.292, 7.533, 5.767], [9.605, 1.288, 6.771], [10.063, 10.273, 6.389], [5.292, 0.415, 9.425], [0.107, 3.94, 6.051], [7.954, 8.522, 5.912], [10.096, 2.412, 5.663], [6.227, 6.712, 12.008], [5.833, 2.279, 19.667], [2.934, 0.466, 17.536], [1.966, 4.105, 21.472], [8.685, 0.604, 22.854], [6.994, 2.114, 17.907], [4.684, 7.609, 21.278], [3.438, 0.606, 22.863], [6.099, 2.355, 21.753], [5.445, 7.867, 17.216], [3.911, 7.156, 15.75], [1.964, 2.397, 17.63], [9.936, 4.108, 21.268], [0.648, 2.384, 19.644], [9.935, 0.607, 21.271], [4.734, 2.359, 23.23], [8.688, 5.636, 18.966], [4.684, 0.61, 21.276], [0.852, 5.856, 21.753], [8.642, 2.636, 18.978], [5.61, 0.607, 17.49], [8.293, 8.084, 18.016], [9.933, 7.607, 21.268], [1.965, 7.608, 21.473], [3.208, 9.329, 19.445], [9.983, 2.358, 23.228], [7.543, 9.357, 23.277], [7.542, 5.852, 23.282], [6.881, 9.395, 17.457], [6.099, 9.356, 21.755], [2.259, 2.469, 15.69], [2.256, 6.021, 15.751], [2.292, 2.356, 23.289], [1.674, 9.346, 17.843], [9.789, 0.829, 19.179], [3.353, 2.337, 19.213], [2.293, 9.356, 23.288], [0.251, 9.402, 19.465], [3.437, 7.606, 22.865], [7.214, 0.606, 21.462], [4.684, 4.113, 21.278], [1.964, 0.606, 21.475], [5.827, 9.309, 19.54], [0.852, 2.356, 21.757], [5.889, 3.844, 17.628], [9.701, 7.382, 19.187], [5.819, 5.933, 19.492], [9.984, 9.352, 23.228], [8.688, 7.602, 22.854], [9.946, 4.125, 19.19], [7.541, 2.353, 23.276], [4.349, 0.538, 19.145], [4.46, 7.652, 19.154], [0.851, 9.355, 21.756], [1.921, 5.797, 17.799], [7.215, 4.106, 21.463], [0.605, 4.124, 17.538], [7.814, 9.622, 15.749], [5.118, 5.69, 15.359], [7.211, 7.604, 21.47], [3.437, 4.106, 22.864], [9.983, 5.853, 23.225], [8.687, 4.103, 22.852], [0.67, 5.819, 19.649], [3.32, 5.891, 19.308], [4.734, 5.857, 23.24], [8.075, 0.3, 18.35], [2.291, 5.856, 23.284], [4.52, 4.123, 19.136], [3.001, 7.692, 17.574], [7.741, 2.369, 16.101], [4.736, 9.358, 23.234], [6.097, 5.854, 21.761], [0.138, 10.033, 12.571], [0.356, 0.88, 17.529], [0.468, 7.408, 17.675], [9.269, 7.858, 12.992], [1.038, 4.215, 14.299], [6.607, 2.649, 11.32], [7.453, 5.955, 12.73], [9.769, 8.032, 15.655], [2.974, 0.259, 15.045], [4.761, 3.553, 15.405], [2.615, 7.546, 12.483], [1.295, 9.343, 15.93], [9.452, 5.842, 14.619], [7.029, 5.864, 17.297], [9.203, 0.96, 15.39], [3.214, 4.159, 17.534]]}, "run_times": ["melt and quench of 2 cells with the learned potential PET-MAD, 64 runs (160 atoms): 3,573 to 6,079 s each on 4 vCPUs (AMD EPYC, Intel Xeon).", "r²SCAN relaxation, 128 runs (160 atoms): 104 to 586 s each on 16 vCPUs (AMD EPYC, Intel Xeon).", "HSE06 single point, 4 runs (160 atoms): 405 to 635 s each on 16 vCPUs (AMD EPYC)."]}